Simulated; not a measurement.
{"formula": "MgIn12Bi7", "space_group": "R-3", "property": "electric field gradients and quadrupole couplings", "method": {"name": "r²SCAN+rVV10", "program": "dft", "known_error": "In our tests on 74 crystals, 83 quadrupole couplings of various elements lay typically 10% from the measured ones, and within 25% four times in five, though small ones can be far off."}, "notes": ["The gradients are for atoms at rest. Vzz is the tensor's principal value of largest size. A coupling is the size of eQVzz/h, for the isotope's tabulated quadrupole moment Q (Stone, IAEA, INDC(NDS)-0833, 2021, and for Bi arXiv:2503.19488). A site's number counts its element's sites in the structure's order. The gradients are calculated with harder PAW data than usual, which can change the gradients at elements other than Bi by about a tenth.", "Spin–orbit coupling is left out, which can move the gradients at and beside In and Bi. In our tests it moved some heavy elements' by next to nothing, and Bi's in Bi₂Se₃ by over half.", "At Mg, In1 and In2, a coarser mesh of k-points may change the gradient by up to a quarter, or by 0.04 × 10²¹ V/m² where it is small."], "caution": "Some of these results are doubtful; see the notes after them.", "structure": {"cell": {"a": 15.448, "c": 8.362}, "sites": [["Mg", "3a", 0, 0, 0], ["In", "18f", 0.035, 0.2592, 0.8019], ["In", "18f", 0.0916, 0.5742, 0.1598], ["Bi", "3b", 0, 0, 0.5], ["Bi", "18f", 0.02, 0.1929, 0.1621]], "relaxed_in": "r²SCAN+rVV10", "starting_structure": "a calculated one from the Alexandria database"}, "values": {"sites": {"Mg": {"Vzz_1e21_V_per_m2": 0.7, "asymmetry": 0.0, "isotope": "25Mg", "quadrupole_coupling_size_MHz": 3.36, "highest_NQR_line_MHz": 1.01}, "In1": {"Vzz_1e21_V_per_m2": 7.4, "asymmetry": 0.86, "isotope": "115In", "quadrupole_coupling_size_MHz": 138, "highest_NQR_line_MHz": 21.6}, "In2": {"Vzz_1e21_V_per_m2": -3.62, "asymmetry": 0.91, "isotope": "115In", "quadrupole_coupling_size_MHz": 67.5, "highest_NQR_line_MHz": 10.5}, "Bi1": {"Vzz_1e21_V_per_m2": 12.3, "asymmetry": 0.0, "Vzz_axis": "along c", "isotope": "209Bi", "quadrupole_coupling_size_MHz": 126, "highest_NQR_line_MHz": 21.0}, "Bi2": {"Vzz_1e21_V_per_m2": -27.0, "asymmetry": 0.11, "Vzz_axis": "towards a neighbouring Mg", "isotope": "209Bi", "quadrupole_coupling_size_MHz": 275, "highest_NQR_line_MHz": 45.8}}}, "ground_state": {"method": "r²SCAN+rVV10", "program": "dft", "energy_above_hull_meV_per_atom": 81, "magnetic_order": "none"}, "notes_on_the_results": {"notes": ["At Bi1, a coarser mesh of k-points changes the gradient by 21%.", "By Löwdin's projections, Bi1's p orbital along the axis of Vzz holds 1.13 electrons, and the two across it 1.02 each on average; Bi2's p orbital along the axis of Vzz holds 1.24 electrons, and the two across it 1.02 each on average. These counts move charge from anions to cations, so they compare only between sites with like neighbours, and to about 0.03 electron. In our tests such counts followed large changes of a gradient, but not always those of about 10%.", "Where the asymmetry is near 1, Vzz's sign and axis say little.", "The remaining notes are on the crystal's structure and ground state.", "Started from a learned potential's guess instead, DFT relaxes the crystal into another form, with space group R-3 and 28.26 Å³ per atom, which is 8 meV per atom lower, and which the energy above the hull doesn't count."]}, "run_times": {"this_property": ["r²SCAN+rVV10 single point with electric field gradients, 2 runs (20 atoms, 800 eV cutoff): 1.7 min (175 k-points) and 4.5 min (392 k-points) on 16 vCPUs (Intel Xeon).", "r²SCAN+rVV10 single point (20 atoms, 175 k-points): 41 s on 16 vCPUs (Intel Xeon).", "Together these used 1.8 vCPU-hours."]}}